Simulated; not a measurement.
{"formula": "VRuP", "space_group": "Pnma", "property": "magnetic ground state among collinear orders", "method": {"name": "r²SCAN", "program": "dft", "known_error": "On metals of V to Ni other than oxides and halides in our tests, it told rightly whether a magnet has a net moment or is an antiferromagnet in 82 of 96, made strong magnets' net moments 14% too large on average, and gave moments to 13 of 22 that have no magnetic order. Its competing phases and elements may have used any of our builds. Put on one zero, their energies agreed within 0.13 meV per atom in nine of ten, but about one magnetic run in fifty ended in another state."}, "notes": ["The moments are spins alone, and a site's is that within a sphere whose radius is about 0.4 of its atom's shortest bond.", "Plain r²SCAN's moments in the antiferromagnetic metals that we tested were about right where the measured ones are large, but 1 to 2 μB too high where those are about 2 μB or less. Plain r²SCAN also gives moments, small or large, to many metals that have no magnetic order.", "r²SCAN's large moments on V made several metals' volumes over 5% too large in our tests."], "caution": "Some of these results are doubtful; see the notes after them.", "structure": {"cell": {"a": 6.041, "b": 3.812, "c": 6.903}, "sites": [["V", "4c", 0.0249, 0.25, 0.1741], ["Ru", "4c", 0.1539, 0.25, 0.5588], ["P", "4c", 0.2698, 0.25, 0.8759]], "relaxed_in": "r²SCAN", "starting_structure": "a calculated one, made by putting other elements into a structure from the Materials Project or the Crystallography Open Database and relaxing it with the learned potential PET-OMat"}, "values": {"magnetic_order": "antiferromagnetic", "kind_of_order_is_decided_in_this_method": true, "net_moment_μB_per_formula_unit": 0.0, "site_moments_μB": {"V": [1.6, -1.6], "Ru": [0.11, -0.11]}, "list_of_orders": [{"order": "the ground state's order (spins opposed in none of the V–V pairs at 3.06 Å, all at 3.20 Å and all at 6.57 Å)", "energy_meV_per_magnetic_atom": -71}, {"order": "spins opposed in none of the V–V pairs at 3.06 Å, half at 3.20 Å and half at 6.57 Å", "energy_meV_per_magnetic_atom": -51}, {"order": "spins opposed in all of the V–V pairs at 3.06 Å, none at 3.20 Å and none at 6.57 Å", "energy_meV_per_magnetic_atom": -27}, {"order": "spins opposed in half of the V–V pairs at 3.06 Å, half at 3.20 Å and half at 6.57 Å", "energy_meV_per_magnetic_atom": -9.4}, {"order": "parallel spins", "energy_meV_per_magnetic_atom": 0}]}, "ground_state": {"method": "r²SCAN", "program": "dft", "energy_above_hull_meV_per_atom": 0}, "notes_on_the_results": {"notes": ["By their coarse meshes of k-points, the list's energies can be several meV off.", "Spins are parallel out to 3.08 Å, and opposed in all of the V–V pairs at 3.20 Å and in none at 3.81 Å. The spins form alternating (100) layers, 3.0 Å apart.", "This is the lowest state found from 14 collinear starts. The list's distances and energies, per V, are from rougher runs with fewer k-points, on the structure relaxed from parallel spins. With the two compared states relaxed and with the full k-points, this state lies 80 meV per V below parallel spins. The list leaves out further states, from −6.9 up."]}}